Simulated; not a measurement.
{"step": "SiI2OH* → SiI2* + OH*", "face": "tetragonal MoSi₂(110)", "about": "Part of a network of reactions for the thermal atomic layer deposition of MoSi2 on itself. The slab was cut from the crystal at rev-vdW-DF2's lattice (a = 3.215, c = 7.867 Å), and is 6.8 Å thick, with its lowest 50% of atoms held and Mo and Si outermost. In rev-vdW-DF2 its surface energy is 8% above that of the lowest face that was tried, (112), at chemical potentials midway between those of the film's equilibria with its two neighbouring solids. In rev-vdW-DF2's tests of this slab with Cl, CO and an adatom, a finer k-mesh than the energies' moved an energy of adsorption by up to 0.005 eV (0.2%), a wider cell (where the site was the same) by 0.007 eV (0.3%), and more held layers by 0.04 eV (2.1%), where the percentages are of those energies' mean size. The film is taken to be this form of the crystal, though it may grow in another, or be amorphous.", "method": "Plane-wave PAW DFT in our DFT code. rev-vdW-DF2 made the structures and vibrations, from starts that learned potentials proposed, and r²SCAN+rVV10, optB88-vdW and RPBE are single points on those structures. optB88-vdW is close kin to rev-vdW-DF2, so their agreement shows little, and RPBE has no dispersion, so it binds large fragments too weakly. A star marks what is adsorbed. Each fragment is alone in its cell on a clean face, where a film that grows is crowded and rough. Energies are electronic, with no zero-point energy unless they say so. The slab is Mo28Si56, with its lowest 42 atoms held, in a cell of 1.25 nm² by 25 Å, with a dipole correction. Its k-mesh is 2×2 shifted for structures and 3×3 for energies, which are extrapolated from a Gaussian smearing of 0.2 eV. Each energy had a search for lower electronic states. rev-vdW-DF2's also tested for a magnet, and the other methods have spin only where it found one. Wavenumbers are with the slab held still, so by the reduced mass the stretch of a bond to one of its atoms is too low, by up to about half where that atom is much the lighter. Reactants and products are each at their lowest found, and apart, from runs that aren't among those timed here. Atoms count as bonded within 1.22 times the sum of their covalent radii plus 0.1 Å, and hollows of different stacking aren't told apart.", "search": "The learned potential PET-MAD began 18 scans and 40 guesses with the bonds half made, and refined the lowest, which it also tried at 24 other places. Another learned potential climbed from 32 copies of the lowest tops. DFT tried 3 of the lowest paths, and a lower one may exist. Moves between sites and conformers are taken to be faster than the step. One calculator jumped between all these structures, which is the likely cause of any warning on its trajectory's energy.", "known_errors": ["Against 15 barriers of small molecules on Ru, Rh, Ir and NiAl, derived from measurements (three are those of functionals that match molecular beams, one of them RPBE), the mean absolute error was 0.41 eV (46% of the mean size) in rev-vdW-DF2, 0.50 (55%) in r²SCAN+rVV10, 0.35 (39%) in optB88-vdW and 0.16 (18%) in RPBE. On average rev-vdW-DF2 put the 7 from the gas 0.56 eV (77%) too low, the 5 splittings on the surface 0.29 eV (31%) too low and the 3 recombinations 0.28 eV (22%) too high. In rev-vdW-DF2, 29 differences between them of over 0.2 eV (0.87 on average) were 58% off, and 86% had the right sign. So rev-vdW-DF2 missed our pass mark (0.2 eV and 25%, with differences under 50% off and 85% right in sign). RPBE met it. Trends between faces are barely tested. No measured case had a halogen, a precursor or a large ligand, or was on Mo or a silicide.", "A random 162 steps were searched again on PET-MAD alone, about three times as hard and from another seed. In rev-vdW-DF2 its top was over 0.1 eV lower (about 14% of a typical barrier) in 24, and that much higher in 11. Only 10 of the lower ones were converged saddles that lead to the products, and those were at most 0.5 eV lower.", "As a test of the program alone, VASP made r²SCAN+rVV10 single points on the same structures for 1099 steps of smaller fragments without spin. Its barriers differed from our DFT code's by a mean 0.004 eV (0.6% of their mean size), and by at most 0.03."], "outcome": "The top is a saddle that was converged on DFT's forces, with a negative curvature along its mode. DFT relaxations from its two sides gave the structures before and after it. Those could stop at 0.05 eV/Å, so either may be a shelf and no true minimum.", "top_above_the_reactants_eV": {"rev-vdW-DF2": 1.05, "r²SCAN+rVV10": 1.06, "optB88-vdW": 1.05, "RPBE": 1.01, "range": "0.05 eV, 5% of their mean size (0.01 eV without RPBE)"}, "reaction_energy_eV": {"rev-vdW-DF2": 0.53, "r²SCAN+rVV10": 0.64, "optB88-vdW": 0.55, "RPBE": 0.73, "range": "0.20 eV, 33% of their mean size (0.11 eV without RPBE)", "signs": "agree"}, "rates": {"about": "By transition-state theory, at kT/h over the highest in free energy of the top and the two sides, with no tunnelling, diffusion or count of equivalent paths. Where two fragments meet, a constant is per site, and is to be multiplied by both coverages. The adsorbate's atoms vibrate harmonically on a rigid slab, with imaginary modes and those under 50 cm⁻¹ raised to that, which understates the entropy of what is loosely bound.", "°C": [200, 300, 400], "forward": {"rev-vdW-DF2_zero_point_change_to_the_top_eV": 0.0, "rev-vdW-DF2_prefactor_over_the_top_at_300_°C_per_s": "8.1e+11", "log10_rate_constant_per_s": {"rev-vdW-DF2": [0.8, 2.7, 4.0], "r²SCAN+rVV10": [0.6, 2.6, 3.9], "optB88-vdW": [0.7, 2.7, 4.0], "RPBE": [1.1, 3.0, 4.3], "range": [0.5, 0.4, 0.4], "range_without_RPBE": [0.2, 0.1, 0.1]}}, "backward": {"rev-vdW-DF2_zero_point_change_to_the_top_eV": -0.01, "rev-vdW-DF2_prefactor_over_the_top_at_300_°C_per_s": "3.0e+12", "log10_rate_constant_per_s": {"rev-vdW-DF2": [7.0, 8.0, 8.7], "r²SCAN+rVV10": [8.1, 8.9, 9.4], "optB88-vdW": [7.2, 8.1, 8.8], "RPBE": [9.5, 10.1, 10.4], "range": [2.5, 2.1, 1.7], "range_without_RPBE": [1.1, 0.9, 0.7]}}}, "in_rev-vdW-DF2": {"apart": {"SiI2OH*": "Si to 1 Mo and 1 Si; I to 1 Mo (×2)", "SiI2*": "I to 1 Mo (×2); Si to 1 Mo and 1 Si", "OH*": "O to 1 Mo and 1 Si"}, "along_the_path": {"before": {"eV_against_the_top_on_the_structures_mesh": -0.37, "parting_O1–Si3_Å": 1.76, "bonded": "O to 1 Mo; Si to 1 Mo and 2 Si; I to 1 Mo"}, "top": {"eV_against_the_top_on_the_structures_mesh": 0.0, "parting_O1–Si3_Å": 2.32, "bonded": "O to 1 Mo and 1 Si; Si to 1 Mo and 1 Si; I to 1 Mo"}, "after": {"eV_against_the_top_on_the_structures_mesh": -0.04, "parting_O1–Si3_Å": 2.79, "bonded": "O to 1 Mo and 1 Si; Si to 1 Mo and 1 Si; I to 1 Mo"}}, "at_the_top": {"bonds_to_the_slab_Å": {"O1–Si(s)": [1.88], "O1–Mo(s)": [2.39], "Si3–Mo(s)": [2.39], "Si3–Si(s)": [2.77], "I5–Mo(s)": [2.92]}, "own_bonds_Å": {"O1–H2": 0.98, "Si3–I4": 2.51, "Si3–I5": 2.77}, "bader_charge_e": -0.86, "bader_charges_e": {"O1": -1.34, "H2": 0.56, "Si3": 0.69, "I4": -0.43, "I5": -0.33}, "work_function_eV": {"clean": 4.45, "with_it": 4.56}, "d_band_centre_of_the_bonded_atoms_when_clean_eV": -0.11, "largest_move_of_a_slab_atom_Å": 0.21, "wavenumbers_cm-1": "112i 30 30 47 69 96 103 209 217 230 388 423 673 764 3493", "structure_Å": "O1 0.00 0.00 1.62; H2 -0.62 0.45 2.23; Si3 0.73 -2.15 2.08; I4 -0.24 -1.91 4.38; I5 3.38 -1.60 2.69; Si(s) -0.84 -0.66 0.07; Mo(s) 0.97 1.40 -0.06; Si(s) 1.91 -1.06 -0.17; Mo(s) 0.17 -3.04 -0.07; Mo(s) 4.38 -1.61 -0.06"}}, "run_times": ["a search for a fragment's poses with the learned potential PET-MAD (89 atoms): 708 s on 16 vCPUs (Intel Xeon).", "a search for a step's saddles with the learned potential PET-MAD (89 atoms): 2,369 s on 16 vCPUs (AMD EPYC).", "rev-vdW-DF2 search for a saddle and its ends in our DFT code, with the learned potential PET-MAD choosing the steps, 2 runs (89 atoms): 527 to 6,069 s each on 16 vCPUs (AMD EPYC, Intel Xeon).", "rev-vdW-DF2 relaxation of a slab in our DFT code (84 atoms): 23 s on 16 vCPUs (AMD EPYC).", "rev-vdW-DF2 single point on a slab in our DFT code, with a search for lower electronic states, 3 runs (84 to 89 atoms): 23 to 702 s each on 16 vCPUs (AMD EPYC, Intel Xeon).", "r²SCAN+rVV10 single point on a slab in our DFT code, with a search for lower electronic states, 2 runs (84 to 89 atoms): 89 to 180 s each on 16 vCPUs (AMD EPYC, Intel Xeon).", "optB88-vdW single point on a slab in our DFT code, with a search for lower electronic states, 2 runs (84 to 89 atoms): 34 to 66 s each on 16 vCPUs (AMD EPYC, Intel Xeon).", "RPBE single point on a slab in our DFT code, with a search for lower electronic states, 2 runs (84 to 89 atoms): 37 to 45 s each on 16 vCPUs (AMD EPYC, Intel Xeon).", "searches for saddles and their ends with a learned potential, and not DFT (89 atoms): 21 s on one shared H100.", "rev-vdW-DF2 force constants of an adsorbate by finite differences in our DFT code (89 atoms): 409 s on 16 vCPUs (AMD EPYC)."]}